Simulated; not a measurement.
{"what": "the Hf 4f, Zr 3d and O 1s XPS lines at a defect", "defect": "a vacancy of O", "place": "2.8 Å into the amorphous Hf₀.₅Zr₀.₅O₂ from interface 3, the second interface of SiO₂ with Hf₀.₅Zr₀.₅O₂", "stack": "Hf₀.₅Zr₀.₅O₂/SiO₂ on Si(001)", "series": ["XPS lines: the O vacancy in a stack of Hf₀.₅Zr₀.₅O₂/SiO₂ on Si(001), by its depth at interface 3, the second interface of SiO₂ with Hf₀.₅Zr₀.₅O₂"], "model": "The clean cell has 289 atoms and is 10.9 × 10.9 Å in the plane. It repeats 16 Å of Si, 6 Å of amorphous SiO₂, 10 Å of amorphous Hf₀.₅Zr₀.₅O₂ and 6 Å of amorphous SiO₂, with no vacuum. The cell is a periodic stack of 16 Å of Si(001), at its own r²SCAN lattice in the plane, and 10 Å of amorphous Hf₀.₅Zr₀.₅O₂, of about 7.5 g/cm³, with 6 Å of amorphous SiO₂ between them on each side. The channel's two faces have 24 Si–O and 4 Si–H bonds, and 2 Si–Si between their own atoms. The film has just enough oxygen to close every shell. The learned potentials NEP89 and PET-MAD melted the film and cooled it over about 160 ps, with restraints that kept the faces' chosen bonds, the layers and a small dipole, and kept it from crystallising. It was chosen from several such quenches for a clean gap and a weak field in the channel, in r²SCAN, as HfO₂/SiO₂ on Si(001), whose elements were then changed. r²SCAN made and undid 12 defects in it, to let it settle, and relaxed its atoms and its period. A real interface has many local structures, and this is only one model.", "method": "XPS binding energies by ΔSCF in VASP 6.6.1, with plane waves to 420 eV and PAW potentials, in the screened hybrid HSE06, the meta-GGA r²SCAN and the GGA PBEsol, each self-consistent. A binding energy is the total energy with one core electron taken from one atom, less the ground state's, with the atoms held. The valence electrons relax about the hole. The hole is spherical and has no spin, and the other core electrons are frozen, so there are no multiplets, spin–orbit splittings, satellites or widths. The structures were relaxed beforehand in our DFT code's HSE06. The runs have the one k-point (¼, ¼, ¼). The electron leaves the cell, and the hole's periodic images are removed by this study's own solution of Komsa and Pasquarello's model, with the layers' calculated optical permittivities. That leaves a lone hole at its nearest interface, with the thick layer on each side going on for ever, and with any layer of under 8.5 Å between them as it is. No layer has free carriers. The defect has the lowest form that a search found near its site, from starts that were built by rule or proposed by learned potentials. It's named as it was built, and its bonds show what it became. Only a few of the added and near atoms have a hole. Most near ones were picked for a bond to an added atom or for the largest change of their potential in our DFT code, so they aren't typical. Each charge has the spin that a search for lower electronic states found in our DFT code, and keeps it with the hole. Of the charges that stayed at the defect, those given are up to three that HSE06 has lowest as the Fermi level crosses the gap of Si, with the one at its top, and the neutral one of a bare O vacancy. None under −4 was tried, and those over +4 only for some impurities and added protons. The defect's own images are removed by that model too, with static permittivities, and its cell is lined up with the clean stack at the far atoms. The PAW files are H, Hf_sv_GW, O, Si_GW and Zr_sv. VASP's warning from BRMIX comes once, as a charged cell's run starts from neutral atoms' densities, and is harmless there. Where mixing didn't settle, a run went on by direct minimisation, and any error from FEXCP is that first try's.", "known_errors": "Against measurements, this study's HSE06 values (r²SCAN's at metals) were off on average by 0.32 eV (28.4%) in 55 shifts of atoms at interfaces or defects (with the right sign in 50 of the 51 of 0.3 eV or more), 0.33 eV (12.1%) in 16 shifts between layers (with the right sign in 16 of the 16 of 0.3 eV or more) and 0.42 eV (42% of a typical shift of 1 eV) in 38 lines counted from another element's or from a metal's Fermi level. Our marks are 25% with nine right signs in ten for each of the first two groups, and 0.5 eV for the third. By those, the first misses. Without GeO₂'s values, whose miss led us to change Ge's PAW file, the first group was 0.29 eV (26.6%) off, and the first misses. 49 more measured values have no calculated one. A measured peak's assignment to a bonding is itself often inferred, and some were measured on another shell, as Ga's and Ge's 3d. Of the shifts in the first two groups, O's 12 were 0.50 eV (32.1%) off. As a test of the frozen core, HSE06's shifts between gas molecules were set against all-electron ΔSCF in PySCF: Hf 4f was, on average over 3 shifts, 0.29 eV (21%) too large; Zr 3d was, in one shift, 0.09 eV (4%) too large; O 1s was, on average over 15 shifts, 0.02 eV (1%) off. In r²SCAN, a cell of twice the area moved six shifts in three clean stacks by up to 0.04 eV (4% of a shift of 1 eV), and a 4 × 4 mesh of k-points by up to 0.01. A shift between two layers includes this model's interface dipole. Its error can only be judged from the band offsets, which have the functional's own error too. In our DFT code's HSE06 its barrier for holes from Si into amorphous SiO₂, as a mean over its interfaces, is 0.60 eV (13%) under the median of 4 laboratories' measurements. Over this study's defects the size checks average 0.02, 0.03 and 0.07 eV at charges 0, ±1 and ±2 (about 9, 3 and 6% of the initial-state changes), though far-reaching forms have none. At ±3 and ±4, where few have one, the correction for the defect's images averages 0.4 eV (25%). No higher charge has one, so those are the least sure. ", "notes": ["With the defect in charge +2, the defect has rebonded, and left the site at which it was built; O153 lies 2.5 Å from its own site in the clean stack; O153 has moved onto the site of O146.", "A hole and its periodic images can pull an empty level under the filled ones, and the lowest state then has electrons in that level, which sudden photoemission need not put there. Where that happened or was likely, or the run didn't settle, the value is instead that of the state which direct minimisation reaches from the ground state's orbitals, with no empty bands, of which VASP warns. That is so in HSE06, r²SCAN and PBEsol for Hf150 in the clean stack, Hf141 in the clean stack, Hf122 in the clean stack, Zr174 in the clean stack, Zr283 in the clean stack, Zr136 in the clean stack, O270 in the clean stack, Zr148 in the clean stack, O153 in charge +2, O165 in charge +2 and Hf122 in charge 0, and in r²SCAN and PBEsol for O196 in the clean stack, O142 in the clean stack, O165 in the clean stack, Zr148 in charge 0, O153 in charge 0 and O165 in charge 0, and in PBEsol for O153 in the clean stack.", "No value is given where a run didn't converge or gave no result. That is so in HSE06, r²SCAN and PBEsol for Hf122 in charge +2, and in r²SCAN and PBEsol for Zr148 in charge +2.", "No value is given where it wasn't run, as r²SCAN's hole had drawn electrons into an empty level. That is so in HSE06 for Zr148 in charge +2.", "No value is given where the hole pulls an empty level under the filled ones, and draws electrons into it, which sudden photoemission need not do. That is so in HSE06 for Zr148 in charge 0."], "conventions": "A shift is positive where the binding energy is higher, and counts from a layer's mean line in the clean stack: Hf 4f and Zr 3d from that of the amorphous Hf₀.₅Zr₀.₅O₂ and O 1s from that of the amorphous SiO₂ between interfaces 1 and 2. A mean line is that of the layer's regular inner atoms, with their mean initial state and the mean screening of up to three of them. A shift's initial-state part is that of the core's Kohn–Sham level in the ground state, and its final-state part is the rest, which comes from how the hole is screened. Each binding energy is calculated as a difference from the same line in a gas, and put on an absolute scale by the measured O 1s at 539.9 eV in H₂O (as given in Huang, J. Chem. Theory Comput., 20, 7990, 2024). A shift uses no measured value. The valence edge of Si is its bulk's, at the layer's middle in the clean stack, in each functional's own bands, and a crystal's includes spin–orbit coupling. Its distance from this cell's last filled level is our DFT code's, with r²SCAN's for PBEsol. A measurement from the Fermi level is higher by that level's height over the edge. An IAO charge is an atom's charge in our DFT code's intrinsic atomic orbitals, in HSE06, without the hole. Atoms keep their numbers in the clean stack. A depth counts from the plane that divides two layers, which an interface's own atoms can lie on either side of. Interface 1 is the upper (001) face of Si under SiO₂. Interface 2 is the first interface of SiO₂ with Hf₀.₅Zr₀.₅O₂. Interface 3 is the second interface of SiO₂ with Hf₀.₅Zr₀.₅O₂. Interface 4 is the lower (001) face of Si under SiO₂. Added atoms follow the last. A change is an atom's binding energy with the defect, less its own in the clean stack. Places in Å count from the defect's centre, with z across the layers. In the model of the images the defect is three Gaussian charges of either sign, at that centre and 4 Å above and below it, which add up to its own and are fitted to the far atoms' levels. A size check is what a cell of twice the area, relaxed again, would add to a line's initial-state part, going by the potential at that atom in our DFT code's HSE06. The values don't include it.", "mean_lines_of_the_clean_stack": [{"line": "O 1s", "layer": "amorphous SiO₂ between interfaces 1 and 2", "inner_atoms": 14, "of_which_a_hole_counts_in_the_mean": 3, "shift_eV": "the zero", "O 1s binding energy from the valence edge of Si, eV": {"HSE06": 531.98, "r²SCAN": 532.29, "PBEsol": 532.45}, "standard_deviation_of_their_initial_state_shifts_in_PBEsol_eV": 0.16, "slope_of_the_layer's_initial_state_shifts_along_z_in_PBEsol_eV_per_nm": -0.39, "part of the line that is screening by the other layers, in the continuum model, eV": -0.53}, {"line": "Hf 4f", "layer": "amorphous Hf₀.₅Zr₀.₅O₂", "inner_atoms": 7, "of_which_a_hole_counts_in_the_mean": 3, "shift_eV": "the zero", "Hf 4f binding energy from the valence edge of Si, less that of gaseous HfF₄ from the vacuum, eV": {"HSE06": -8.46, "r²SCAN": -8.16, "PBEsol": -8.05}, "standard_deviation_of_their_initial_state_shifts_in_PBEsol_eV": 0.22, "slope_of_the_layer's_initial_state_shifts_along_z_in_PBEsol_eV_per_nm": 0.14, "part of the line that is screening by the other layers, in the continuum model, eV": 0.01}, {"line": "Zr 3d", "layer": "amorphous Hf₀.₅Zr₀.₅O₂", "inner_atoms": 8, "of_which_a_hole_counts_in_the_mean": 3, "shift_eV": "the zero", "Zr 3d binding energy from the valence edge of Si, less that of gaseous ZrF₄ from the vacuum, eV": {"HSE06": -8.63, "r²SCAN": -8.32, "PBEsol": -8.22}, "standard_deviation_of_their_initial_state_shifts_in_PBEsol_eV": 0.2, "slope_of_the_layer's_initial_state_shifts_along_z_in_PBEsol_eV_per_nm": 0.14, "part of the line that is screening by the other layers, in the continuum model, eV": 0.01}, {"line": "O 1s", "layer": "amorphous Hf₀.₅Zr₀.₅O₂", "inner_atoms": 27, "of_which_a_hole_counts_in_the_mean": 3, "shift_eV": {"HSE06": -1.46, "r²SCAN": -1.52, "PBEsol": -1.44}, "O 1s binding energy from the valence edge of Si, eV": {"HSE06": 530.52, "r²SCAN": 530.77, "PBEsol": 531.01}, "standard_deviation_of_their_initial_state_shifts_in_PBEsol_eV": 0.22, "slope_of_the_layer's_initial_state_shifts_along_z_in_PBEsol_eV_per_nm": 0.14, "part of the line that is screening by the other layers, in the continuum model, eV": 0.01}, {"line": "O 1s", "layer": "amorphous SiO₂ between interfaces 3 and 4", "inner_atoms": 16, "of_which_a_hole_counts_in_the_mean": 3, "shift_eV": {"HSE06": 0.0, "r²SCAN": -0.01, "PBEsol": -0.03}, "O 1s binding energy from the valence edge of Si, eV": {"HSE06": 531.97, "r²SCAN": 532.28, "PBEsol": 532.43}, "standard_deviation_of_their_initial_state_shifts_in_PBEsol_eV": 0.32, "slope_of_the_layer's_initial_state_shifts_along_z_in_PBEsol_eV_per_nm": -0.11, "part of the line that is screening by the other layers, in the continuum model, eV": -0.56}], "the_same_atoms_in_the_clean_stack": [{"atom": "Hf122", "place": "3.8 Å into the amorphous Hf₀.₅Zr₀.₅O₂ from interface 3", "bonds_angstrom": {"O244": 1.999, "O153": 2.025, "O246": 2.081, "O146": 2.109, "O172": 2.116, "O229": 2.132}, "iao_charge": 1.5, "Hf 4f shift, eV": {"HSE06": -0.33, "r²SCAN": -0.32, "PBEsol": -0.31}, "parts_of_PBEsol's_shift_eV": {"initial_state": -0.36, "final_state": 0.05}}, {"atom": "Zr148", "place": "3.0 Å into the amorphous Hf₀.₅Zr₀.₅O₂ from interface 3", "bonds_angstrom": {"O188": 2.031, "O165": 2.05, "O172": 2.096, "O159": 2.168, "O279": 2.294, "O146": 2.321, "O137": 2.363}, "iao_charge": 1.63, "Zr 3d shift, eV": {"HSE06": 0.28, "r²SCAN": 0.27, "PBEsol": 0.25}, "parts_of_PBEsol's_shift_eV": {"initial_state": 0.32, "final_state": -0.07}}, {"atom": "O153", "place": "1.9 Å into the amorphous Hf₀.₅Zr₀.₅O₂ from interface 3", "bonds_angstrom": {"Hf122": 2.025, "Zr206": 2.163, "Zr250": 2.231}, "bond_angles_degrees": [100, 119, 140], "iao_charge": -0.82, "O 1s shift, eV": {"HSE06": -1.79, "r²SCAN": -1.85, "PBEsol": -1.76}, "parts_of_PBEsol's_shift_eV": {"initial_state": -0.36, "final_state": -1.4}}, {"atom": "O165", "place": "3.8 Å into the amorphous Hf₀.₅Zr₀.₅O₂ from interface 3", "bonds_angstrom": {"Zr148": 2.05, "Zr168": 2.104, "Zr136": 2.388}, "bond_angles_degrees": [92, 111, 151], "iao_charge": -0.82, "O 1s shift, eV": {"HSE06": -1.65, "r²SCAN": -1.69, "PBEsol": -1.61}, "parts_of_PBEsol's_shift_eV": {"initial_state": 0.02, "final_state": -1.63}}], "with_the_defect": [{"charge": "+2", "net_spin_moment_mu_B": 0, "Fermi levels at which our DFT code's HSE06 has it lowest of the charges that stayed at the defect, in eV over the valence edge of Si where that layer comes nearest, in a gap of 1.13 eV": [0.0, 0.7], "place": "2.8 Å into the amorphous Hf₀.₅Zr₀.₅O₂ from interface 3", "new_bonds_angstrom": {"Zr148–O153": 2.4, "O153–Zr168": 2.48}, "broken_bonds_angstrom": {"Hf141–O233": 2.86, "O153–Zr206": 5.05}, "atoms_with_a_hole": [{"atom": "Hf122", "which": "2.2 Å from the defect's centre", "place": "4.1 Å into the amorphous Hf₀.₅Zr₀.₅O₂ from interface 3", "bonds_angstrom": {"O229": 1.934, "O244": 1.969, "O246": 2.043, "O153": 2.074, "O172": 2.109}, "iao_charge": 1.53, "size_check_eV": 0.14}, {"atom": "Zr148", "which": "2.3 Å from the defect's centre", "place": "3.0 Å into the amorphous Hf₀.₅Zr₀.₅O₂ from interface 3", "bonds_angstrom": {"O188": 2.041, "O165": 2.062, "O172": 2.138, "O159": 2.199, "O279": 2.262, "O137": 2.312, "O153": 2.397}, "iao_charge": 1.66, "size_check_eV": -0.07}, {"atom": "O153", "which": "0.2 Å from the defect's centre", "place": "2.7 Å into the amorphous Hf₀.₅Zr₀.₅O₂ from interface 3", "bonds_angstrom": {"Zr250": 2.041, "Hf122": 2.074, "Zr148": 2.397, "Zr168": 2.48}, "iao_charge": -0.81, "O 1s shift, eV": {"HSE06": -0.45, "r²SCAN": -0.61, "PBEsol": -0.51}, "parts_of_PBEsol's_shift_eV": {"initial_state": 0.85, "final_state": -1.36}, "change_eV": {"HSE06": 1.34, "r²SCAN": 1.24, "PBEsol": 1.25}, "parts_of_PBEsol's_change_eV": {"initial_state": 1.21, "final_state": 0.04}, "size_check_eV": 0.02}, {"atom": "O165", "which": "2.5 Å from the defect's centre", "place": "3.8 Å into the amorphous Hf₀.₅Zr₀.₅O₂ from interface 3", "bonds_angstrom": {"Zr148": 2.062, "Zr168": 2.101, "Zr136": 2.354}, "bond_angles_degrees": [93, 117, 146], "iao_charge": -0.82, "O 1s shift, eV": {"HSE06": -1.26, "r²SCAN": -1.39, "PBEsol": -1.25}, "parts_of_PBEsol's_shift_eV": {"initial_state": 0.31, "final_state": -1.56}, "change_eV": {"HSE06": 0.38, "r²SCAN": 0.3, "PBEsol": 0.36}, "parts_of_PBEsol's_change_eV": {"initial_state": 0.29, "final_state": 0.07}, "size_check_eV": -0.04}], "near_atoms_angstrom": {"O153": [0.13, -0.07, 0.06], "Zr250": [0.47, 0.07, 2.07], "Hf122": [1.55, -0.82, -1.26], "Zr148": [-1.68, -1.62, -0.16], "Zr168": [-0.83, 1.53, -1.58], "O165": [-2.31, 0.18, -0.96], "O159": [-1.51, -0.81, 1.88], "O172": [0.06, -2.31, -1.19], "O229": [0.7, 0.3, -2.58], "O178": [2.27, 0.97, 1.38], "O247": [0.77, 2.66, -0.91], "O280": [-0.28, 1.74, 2.68], "O210": [0.73, -1.75, 2.72], "O246": [3.13, 0.46, -1.29], "O288": [-2.12, 2.89, -0.56], "Hf150": [2.73, 2.44, -0.8], "O196": [-1.7, 0.56, -3.51]}, "PBEsol's initial-state changes of the near atoms' lines, with no hole, eV": {"O153 1s": 1.21, "Zr250 3d": 0.31, "Hf122 4f": 0.77, "Zr148 3d": 0.45, "Zr168 3d": 0.4, "O165 1s": 0.29, "O159 1s": 0.29, "O172 1s": 0.3, "O229 1s": 0.87, "O178 1s": 0.5, "O247 1s": 0.39, "O280 1s": 0.69, "O210 1s": 0.75, "O246 1s": 0.49, "O288 1s": 0.38, "Hf150 4f": 0.26, "O196 1s": 0.18}}, {"charge": "0", "net_spin_moment_mu_B": 0, "Fermi levels at which our DFT code's HSE06 has it lowest of the charges that stayed at the defect, in eV over the valence edge of Si where that layer comes nearest, in a gap of 1.13 eV": [0.7, 1.13], "place": "2.8 Å into the amorphous Hf₀.₅Zr₀.₅O₂ from interface 3", "atoms_with_a_hole": [{"atom": "Hf122", "which": "2.1 Å from the defect's centre", "place": "3.8 Å into the amorphous Hf₀.₅Zr₀.₅O₂ from interface 3", "bonds_angstrom": {"O244": 2.0, "O153": 2.013, "O246": 2.093, "O172": 2.095, "O229": 2.11}, "iao_charge": 1.33, "Hf 4f shift, eV": {"HSE06": -0.74, "r²SCAN": -0.71, "PBEsol": -0.61}, "parts_of_PBEsol's_shift_eV": {"initial_state": -0.41, "final_state": -0.2}, "change_eV": {"HSE06": -0.41, "r²SCAN": -0.39, "PBEsol": -0.3}, "parts_of_PBEsol's_change_eV": {"initial_state": -0.05, "final_state": -0.25}, "size_check_eV": -0.01}, {"atom": "Zr148", "which": "2.3 Å from the defect's centre", "place": "3.0 Å into the amorphous Hf₀.₅Zr₀.₅O₂ from interface 3", "bonds_angstrom": {"O165": 2.041, "O188": 2.051, "O172": 2.092, "O159": 2.157, "O279": 2.307, "O137": 2.316}, "iao_charge": 1.44, "Zr 3d shift, eV": {"r²SCAN": -0.68, "PBEsol": -0.59}, "parts_of_PBEsol's_shift_eV": {"initial_state": -0.08, "final_state": -0.51}, "change_eV": {"r²SCAN": -0.95, "PBEsol": -0.84}, "parts_of_PBEsol's_change_eV": {"initial_state": -0.4, "final_state": -0.44}, "size_check_eV": 0.01}, {"atom": "O153", "which": "2.7 Å from the defect's centre", "place": "1.9 Å into the amorphous Hf₀.₅Zr₀.₅O₂ from interface 3", "bonds_angstrom": {"Hf122": 2.013, "Zr206": 2.184, "Zr250": 2.203}, "bond_angles_degrees": [101, 118, 141], "iao_charge": -0.8, "O 1s shift, eV": {"HSE06": -1.86, "r²SCAN": -1.89, "PBEsol": -1.78}, "parts_of_PBEsol's_shift_eV": {"initial_state": -0.27, "final_state": -1.51}, "change_eV": {"HSE06": -0.07, "r²SCAN": -0.05, "PBEsol": -0.02}, "parts_of_PBEsol's_change_eV": {"initial_state": 0.09, "final_state": -0.11}, "size_check_eV": 0.01}, {"atom": "O165", "which": "2.4 Å from the defect's centre", "place": "3.7 Å into the amorphous Hf₀.₅Zr₀.₅O₂ from interface 3", "bonds_angstrom": {"Zr148": 2.041, "Zr168": 2.059, "Zr136": 2.484}, "bond_angles_degrees": [91, 117, 150], "iao_charge": -0.8, "O 1s shift, eV": {"HSE06": -1.71, "r²SCAN": -1.75, "PBEsol": -1.66}, "parts_of_PBEsol's_shift_eV": {"initial_state": 0.04, "final_state": -1.7}, "change_eV": {"HSE06": -0.07, "r²SCAN": -0.06, "PBEsol": -0.05}, "parts_of_PBEsol's_change_eV": {"initial_state": 0.03, "final_state": -0.08}, "size_check_eV": 0.0}], "near_atoms_angstrom": {"Hf122": [1.58, -0.95, -1.0], "Zr250": [0.61, -0.25, 2.02], "Zr168": [-0.8, 1.48, -1.52], "Zr148": [-1.66, -1.63, -0.2], "O165": [-2.28, 0.2, -0.88], "O159": [-1.44, -0.93, 1.83], "O229": [0.67, 0.29, -2.45], "O172": [0.01, -2.31, -1.25], "O153": [1.95, -1.57, 0.88], "O178": [2.24, 1.19, 1.34], "O247": [0.71, 2.74, -0.87], "O280": [-0.23, 1.49, 2.64], "O246": [3.11, 0.47, -1.21], "Hf150": [2.64, 2.4, -0.65], "O288": [-2.11, 2.96, -0.56], "O210": [0.5, -1.78, 3.25], "O196": [-1.72, 0.57, -3.48]}, "PBEsol's initial-state changes of the near atoms' lines, with no hole, eV": {"Hf122 4f": -0.05, "Zr250 3d": -0.31, "Zr168 3d": -0.31, "Zr148 3d": -0.4, "O165 1s": 0.03, "O159 1s": 0.16, "O229 1s": 0.12, "O172 1s": 0.05, "O153 1s": 0.09, "O178 1s": 0.03, "O247 1s": 0.01, "O280 1s": -0.03, "O246 1s": -0.01, "Hf150 4f": -0.01, "O288 1s": -0.02, "O210 1s": 0.02, "O196 1s": 0.0}}], "agreement_of_the_functionals_on_the_changes": {"margin": 0.1, "all methods": {"on_each_atom's_sign": {"agree": 4, "disagree": 0, "too_close_to_tell": 2}, "on_each_pair's_order": {"agree": 14, "disagree": 0, "too_close_to_tell": 1}}, "PBEsol against r²SCAN": {"on_each_atom's_sign": {"agree": 4, "disagree": 0, "too_close_to_tell": 2}, "on_each_pair's_order": {"agree": 14, "disagree": 0, "too_close_to_tell": 1}, "mean_difference": 0.0517, "mean_absolute_difference_as_percent_of_the_mean_size": 10.4, "mean_absolute_difference_in_changes_between_atoms_as_percent_of_their_mean_size": 5.9}, "HSE06 against r²SCAN": {"on_each_atom's_sign": {"agree": 3, "disagree": 0, "too_close_to_tell": 2}, "on_each_pair's_order": {"agree": 9, "disagree": 0, "too_close_to_tell": 1}, "mean_difference": 0.026, "mean_absolute_difference_as_percent_of_the_mean_size": 11.3, "mean_absolute_difference_in_changes_between_atoms_as_percent_of_their_mean_size": 9.4}}, "median minutes for one hole on 32 CPUs, with each functional starting from the last one's orbitals": {"PBEsol": 3.9, "r²SCAN": 7.7, "HSE06": 183.2}, "run_times": ["single points of the ground state in VASP, in PBEsol, then r²SCAN, then HSE06, 3 runs (288 to 289 atoms): 4,937 to 6,890 s each on 32 vCPUs (AMD EPYC).", "single points with a core hole in VASP, in PBEsol, then r²SCAN, then HSE06, 15 runs (288 to 289 atoms): 3,644 to 11,875 s each on 32 vCPUs (AMD EPYC, Intel Xeon).", "single points with a core hole and no empty bands in VASP, from PBEsol's ground state, in PBEsol, then r²SCAN, then HSE06, 12 runs (288 to 289 atoms): 13,271 to 41,167 s each on 32 vCPUs (AMD EPYC, Intel Xeon).", "single points with a core hole and no empty bands in VASP, from PBEsol's ground state, in PBEsol, then r²SCAN, 7 runs (288 to 289 atoms): 856 to 3,374 s each on 32 vCPUs (AMD EPYC).", "single points with a core hole and no empty bands in VASP, from PBEsol's ground state, in PBEsol (289 atoms): 756 s on 32 vCPUs (Intel Xeon).", "single points with a core hole in VASP, in PBEsol, then r²SCAN (288 atoms): 8,127 s on 32 vCPUs (Intel Xeon)."]}